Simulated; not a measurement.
{"formula": "Zr2ON2", "space_group": "P1", "property": "band gap", "method": {"name": "HSE06, without phonons or spin–orbit coupling, but for the values that name the coupling", "program": "dft", "known_error": "In our tests on 150 semiconductors to which it gave 1 to 4 eV, HSE06 missed the measured gap by 0.3 eV on average, and was up to about 1 eV too narrow in ionic ones."}, "notes": ["Coordinates of k are in the reciprocal axes of the conventional cell."], "caution": "The crystal's structure or ground state is in some doubt; see the notes after the results.", "structure": {"cell": {"a": 8.777, "b": 8.783, "c": 8.789, "alpha": 109.38, "beta": 109.43, "gamma": 109.51}, "sites": [["Zr", "1a", 0, 0, 0], ["Zr", "1a", 0.0045, 0.5059, 0.4982], ["Zr", "1a", 0.0389, 0.284, 0.8259], ["Zr", "1a", 0.2165, 0.2504, 0.5342], ["Zr", "1a", 0.2356, 0.528, 0.28], ["Zr", "1a", 0.2524, 0.033, 0.7738], ["Zr", "1a", 0.2788, 0.8145, 0.0362], ["Zr", "1a", 0.4595, 0.7838, 0.7505], ["Zr", "1a", 0.4928, 0.5643, 0.0686], ["Zr", "1a", 0.5045, 0.0693, 0.5698], ["Zr", "1a", 0.5451, 0.2808, 0.3187], ["Zr", "1a", 0.7281, 0.7543, 0.5355], ["Zr", "1a", 0.7534, 0.0342, 0.2857], ["Zr", "1a", 0.765, 0.5344, 0.7858], ["Zr", "1a", 0.7864, 0.3156, 0.0325], ["Zr", "1a", 0.9705, 0.7929, 0.2544], ["O", "1a", 0.2855, 0.088, 0.0628], ["O", "1a", 0.4748, 0.4826, 0.2684], ["O", "1a", 0.4808, 0.3074, 0.5493], ["O", "1a", 0.4972, 0.8059, 0.5153], ["O", "1a", 0.5308, 0.7949, 0.0109], ["O", "1a", 0.7047, 0.5231, 0.0072], ["O", "1a", 0.7146, 0.7735, 0.8002], ["O", "1a", 0.9772, 0.2684, 0.5546], ["N", "1a", 0.0137, 0.2646, 0.058], ["N", "1a", 0.0208, 0.7631, 0.0198], ["N", "1a", 0.0238, 0.5799, 0.2955], ["N", "1a", 0.209, 0.7629, 0.7582], ["N", "1a", 0.2214, 0.9907, 0.5118], ["N", "1a", 0.2486, 0.5721, 0.0511], ["N", "1a", 0.2656, 0.5014, 0.5235], ["N", "1a", 0.2993, 0.3081, 0.8178], ["N", "1a", 0.5105, 0.0217, 0.3166], ["N", "1a", 0.5245, 0.0633, 0.8266], ["N", "1a", 0.7385, 0.2603, 0.2403], ["N", "1a", 0.7569, 0.8008, 0.3243], ["N", "1a", 0.787, 0.3001, 0.7701], ["N", "1a", 0.7911, 0.5463, 0.5565], ["N", "1a", 0.9779, 0.9986, 0.7421], ["N", "1a", 0.9891, 0.0496, 0.2523]], "relaxed_in": "r²SCAN", "starting_structure": "a calculated one from the Materials Project"}, "values": {"band_gap_eV": 2.74, "gap_type": "indirect", "valence_top_at": "zone-boundary point k = (−0.5, 0.5, 0.5)", "conduction_bottom_at": "Γ", "least_direct_gap_eV": 2.88, "least_direct_gap_at": "Γ", "band_gap_with_spin_orbit_eV": 2.74}, "ground_state": {"method": "r²SCAN", "program": "dft", "energy_above_hull_meV_per_atom": 6, "band_gap_eV": 2.03, "magnetic_order": "none"}, "notes_on_the_results": {"notes": ["Spin–orbit coupling doesn't change the gap in r²SCAN on this structure, and so is taken not to change HSE06's.", "The remaining notes are on the crystal's structure and ground state.", "The crystal lies 6 meV per atom above another structure of this formula, one from the Materials Project in space group P1 too but with its atoms arranged differently."]}, "run_times": {"this_property": ["HSE06 single point with band energies (40 atoms, 3×3×3 k-mesh, bands at 8 k-points): 84 s on 32 vCPUs (Intel Xeon).", "r²SCAN+SOC single point with band energies (40 atoms, 3×3×3 k-mesh, with a search for the band edges over many further k-points): 2.7 min on 16 vCPUs (AMD EPYC).", "Together these used 87 vCPU-minutes.", "Of these, the runs added for a study of the band edges with spin–orbit coupling (methods run: r²SCAN+SOC) used 43 vCPU-minutes.", "A calculation may also rest on runs that weren't added for it."]}}